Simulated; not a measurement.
{"material": "amorphous Si₀.₉Ba₀.₁O₁.₃₈N₀.₃₅ on GaN", "family": "amorphous insulators on GaN and silicon carbide", "design": {"channel": "GaN", "host": "Si", "guest": "Ba", "share": 0.1, "nitrogen": 0.2}, "what": "one periodic stack of amorphous Si₀.₉Ba₀.₁O₁.₃₈N₀.₃₅ and GaN(0001), with two interfaces", "formula": "Ba5Ga120H18N138O71Si42", "method": "Quenched from the melt with the learned potential PET-MAD, and partly relaxed in r²SCAN with the channel's inner planes held. The barriers use this stack's line-up, HSE06 edges for the channel, and dielectric-dependent PBE0 edges for the vibrating glass. The channel is two mirrored halves, whose backs are capped with hydrogen and face each other across a gap.", "check_against_measurements": {"summary": "Barriers for holes were compared with 18 photoemission values from three groups, mostly of simple oxides on GaN. A change of insulator within one group's values was 0.63 eV off, against 1.03 eV for predicting no change, but among the metal oxides alone it was hardly better than predicting no change. Barriers for electrons failed the same check (1.6 eV off, no better than no change), and oxynitrides, the interface's own dipole and the other properties are unchecked.", "properties": {"barrier for holes": {"bar": "missed, with an error in a change of 0.63 eV, where 0.5 was allowed and predicting no change gives 1.03", "least_change_taken_as_resolved": "0.65 eV"}}, "failed": {"barrier for electrons": "an error in a change of 1.63 eV, against a bar of 0.50 and 1.60 for predicting no change"}}, "known_limit": "Against 12 measured cases on GaN and SiC, ten of this method's conduction edges were within about 0.8 eV, as often high as low. MgO's was about 3 eV too low, and that of an oxide of Al and Ti 1.5 eV too high. So a change in the barrier for electrons between insulators was no better than predicting none.", "caveats": ["By our own rule, a cell is partly crystallised if its cations' strongest Bragg peak is over half a perfect crystal's. Glassy ones have 0.15 to 0.4 of it, and some lie between.", "The hybrid's gaps of these glasses can miss those of real films by about 2 eV either way. Silica's is 9.9 eV against a measured 8.9 (Afanas'ev and Stesmans, 2000), and MgO's barriers on GaN are 2.3 eV for holes and 0.1 for electrons, against a measured 1.2 and 2.8 (Supardan and colleagues, 2019)."], "against_photoemission": "This very pair wasn't compared. In the check's SiO₂ on GaN, the barrier for holes is within 0.1 eV of the median of 2 series of measurements (whose values span 1.2 eV). Nitrogen moves the valence edge, and this design may miss by another amount.", "quench_ps": 13.8, "partly_crystallised": false, "strongest_bragg_peak_of_the_cations": 0.155, "barriers_ev": {"electrons": 3.358, "holes": 0.623}, "r2scan_gap_at_one_k_point_ev": 0.069, "largest_force_left_ev_angstrom": 0.044, "structure_from_learned_potential": {"lattice_angstrom": [[9.567, 5.524, 0.0], [-9.567, 5.524, 0.0], [0.0, 0.0, 50.162]], "sites_fractional": [["Ga", 0.9955, 0.4943, 0.5616], ["Ga", 0.1682, 0.8349, 0.5587], ["Ga", 0.9975, 0.9978, 0.5565], ["Ga", 0.1617, 0.3309, 0.5585], ["Ga", 0.3331, 0.6634, 0.5586], ["Ga", 0.3309, 0.1634, 0.5551], ["Ga", 0.4943, 0.497, 0.5555], ["Ga", 0.6686, 0.8351, 0.559], ["Ga", 0.5092, 0.0011, 0.5605], ["Ga", 0.6581, 0.3315, 0.5602], ["Ga", 0.8316, 0.6665, 0.5591], ["Ga", 0.8354, 0.1694, 0.5565], ["N", 0.1633, 0.6642, 0.5488], ["N", 0.3396, 0.9992, 0.5471], ["N", 0.164, 0.1649, 0.5462], ["N", 0.3282, 0.4968, 0.5451], ["N", 0.4994, 0.8313, 0.547], ["N", 0.4959, 0.3314, 0.5449], ["N", 0.6635, 0.665, 0.5467], ["N", 0.835, 0.0026, 0.545], ["N", 0.6678, 0.1707, 0.547], ["N", 0.8297, 0.4975, 0.5488], ["N", 0.0006, 0.832, 0.5461], ["N", 0.9993, 0.335, 0.5456], ["Ga", 0.1657, 0.6656, 0.508], ["Ga", 0.3348, 0.9991, 0.5072], ["Ga", 0.1659, 0.167, 0.5065], ["Ga", 0.3323, 0.4997, 0.5065], ["Ga", 0.5001, 0.8332, 0.5076], ["Ga", 0.5005, 0.3334, 0.5061], ["Ga", 0.6668, 0.6672, 0.5071], ["Ga", 0.8334, 0.0003, 0.5063], ["Ga", 0.6663, 0.1673, 0.5074], ["Ga", 0.8332, 0.4994, 0.5082], ["Ga", 0.0001, 0.8328, 0.5069], ["Ga", 0.0001, 0.3341, 0.5069], ["N", 0.0, 0.5, 0.4948], ["N", 0.1667, 0.8333, 0.4948], ["N", 0.0, 0.0, 0.4948], ["N", 0.1667, 0.3333, 0.4948], ["N", 0.3333, 0.6667, 0.4948], ["N", 0.3333, 0.1667, 0.4948], ["N", 0.5, 0.5, 0.4948], ["N", 0.6667, 0.8333, 0.4948], ["N", 0.5, 0.0, 0.4948], ["N", 0.6667, 0.3333, 0.4948], ["N", 0.8333, 0.6667, 0.4948], ["N", 0.8333, 0.1667, 0.4948], ["Ga", 0.0, 0.5, 0.4558], ["Ga", 0.1667, 0.8333, 0.4558], ["Ga", 0.0, 0.0, 0.4558], ["Ga", 0.1667, 0.3333, 0.4558], ["Ga", 0.3333, 0.6667, 0.4558], ["Ga", 0.3333, 0.1667, 0.4558], ["Ga", 0.5, 0.5, 0.4558], ["Ga", 0.6667, 0.8333, 0.4558], ["Ga", 0.5, 0.0, 0.4558], ["Ga", 0.6667, 0.3333, 0.4558], ["Ga", 0.8333, 0.6667, 0.4558], ["Ga", 0.8333, 0.1667, 0.4558], ["N", 0.1667, 0.6667, 0.443], ["N", 0.3333, 1.0, 0.443], ["N", 0.1667, 0.1667, 0.443], ["N", 0.3333, 0.5, 0.443], ["N", 0.5, 0.8333, 0.443], ["N", 0.5, 0.3333, 0.443], ["N", 0.6667, 0.6667, 0.443], ["N", 0.8333, 1.0, 0.443], ["N", 0.6667, 0.1667, 0.443], ["N", 0.8333, 0.5, 0.443], ["N", 0.0, 0.8333, 0.443], ["N", 1.0, 0.3333, 0.443], ["Ga", 0.1667, 0.6667, 0.404], ["Ga", 0.3333, 1.0, 0.404], ["Ga", 0.1667, 0.1667, 0.404], ["Ga", 0.3333, 0.5, 0.404], ["Ga", 0.5, 0.8333, 0.404], ["Ga", 0.5, 0.3333, 0.404], ["Ga", 0.6667, 0.6667, 0.404], ["Ga", 0.8333, 1.0, 0.404], ["Ga", 0.6667, 0.1667, 0.404], ["Ga", 0.8333, 0.5, 0.404], ["Ga", 0.0, 0.8333, 0.404], ["Ga", 1.0, 0.3333, 0.404], ["N", 0.0, 0.5, 0.3913], ["N", 0.1667, 0.8333, 0.3913], ["N", 0.0, 0.0, 0.3913], ["N", 0.1667, 0.3333, 0.3913], ["N", 0.3333, 0.6667, 0.3913], ["N", 0.3333, 0.1667, 0.3913], ["N", 0.5, 0.5, 0.3913], ["N", 0.6667, 0.8333, 0.3913], ["N", 0.5, 0.0, 0.3913], ["N", 0.6667, 0.3333, 0.3913], ["N", 0.8333, 0.6667, 0.3913], ["N", 0.8333, 0.1667, 0.3913], ["Ga", 0.0, 0.5, 0.3522], ["Ga", 0.1667, 0.8333, 0.3522], ["Ga", 0.0, 0.0, 0.3522], ["Ga", 0.1667, 0.3333, 0.3522], ["Ga", 0.3333, 0.6667, 0.3522], ["Ga", 0.3333, 0.1667, 0.3522], ["Ga", 0.5, 0.5, 0.3522], ["Ga", 0.6667, 0.8333, 0.3522], ["Ga", 0.5, 0.0, 0.3522], ["Ga", 0.6667, 0.3333, 0.3522], ["Ga", 0.8333, 0.6667, 0.3522], ["Ga", 0.8333, 0.1667, 0.3522], ["N", 0.1667, 0.6667, 0.3395], ["N", 0.3333, 1.0, 0.3395], ["N", 0.1667, 0.1667, 0.3395], ["N", 0.3333, 0.5, 0.3395], ["N", 0.5, 0.8333, 0.3395], ["N", 0.5, 0.3333, 0.3395], ["N", 0.6667, 0.6667, 0.3395], ["N", 0.8333, 1.0, 0.3395], ["N", 0.6667, 0.1667, 0.3395], ["N", 0.8333, 0.5, 0.3395], ["N", 0.0, 0.8333, 0.3395], ["N", 1.0, 0.3333, 0.3395], ["H", 0.3333, 1.0, 0.3191], ["H", 0.1667, 0.1667, 0.3191], ["H", 0.3333, 0.5, 0.3191], ["H", 0.5, 0.8333, 0.3191], ["H", 0.6667, 0.6667, 0.3191], ["H", 0.6667, 0.1667, 0.3191], ["H", 0.8333, 0.5, 0.3191], ["H", 0.0, 0.8333, 0.3191], ["H", 1.0, 0.3333, 0.3191], ["Ga", 0.0056, 0.506, 0.0027], ["Ga", 0.1703, 0.8432, 0.9999], ["Ga", 0.0005, 0.9989, 0.9975], ["Ga", 0.1687, 0.3357, 0.0024], ["Ga", 0.3349, 0.68, 0.9978], ["Ga", 0.3361, 0.1696, 0.0042], ["Ga", 0.4958, 0.5005, 0.0057], ["Ga", 0.6702, 0.8249, 0.9984], ["Ga", 0.5048, 0.0121, 0.9985], ["Ga", 0.677, 0.3565, 0.0008], ["Ga", 0.8282, 0.6551, 0.0027], ["Ga", 0.8429, 0.1743, 0.9975], ["N", 0.1722, 0.6774, 0.0126], ["N", 0.3394, 0.0053, 0.0147], ["N", 0.166, 0.1667, 0.0127], ["N", 0.3303, 0.5079, 0.0122], ["N", 0.5084, 0.8414, 0.0099], ["N", 0.5018, 0.3359, 0.0143], ["N", 0.665, 0.6645, 0.0152], ["N", 0.8326, 0.9996, 0.0103], ["N", 0.6763, 0.1801, 0.0096], ["N", 0.8429, 0.5021, 0.0172], ["N", 0.9952, 0.8319, 0.0113], ["N", 0.0051, 0.3364, 0.0131], ["Ga", 0.1678, 0.6687, 0.0517], ["Ga", 0.3344, 0.9996, 0.0527], ["Ga", 0.1654, 0.1657, 0.0523], ["Ga", 0.3318, 0.5018, 0.0524], ["Ga", 0.5016, 0.8347, 0.0505], ["Ga", 0.5012, 0.333, 0.0533], ["Ga", 0.6677, 0.668, 0.0533], ["Ga", 0.833, 0.9998, 0.0505], ["Ga", 0.6685, 0.1686, 0.0505], ["Ga", 0.8343, 0.5, 0.0541], ["Ga", 0.9997, 0.8335, 0.0512], ["Ga", 0.9994, 0.3332, 0.0522], ["N", 0.0, 0.5, 0.0645], ["N", 0.1667, 0.8333, 0.0645], ["N", 0.0, 0.0, 0.0645], ["N", 0.1667, 0.3333, 0.0645], ["N", 0.3333, 0.6667, 0.0645], ["N", 0.3333, 0.1667, 0.0645], ["N", 0.5, 0.5, 0.0645], ["N", 0.6667, 0.8333, 0.0645], ["N", 0.5, 0.0, 0.0645], ["N", 0.6667, 0.3333, 0.0645], ["N", 0.8333, 0.6667, 0.0645], ["N", 0.8333, 0.1667, 0.0645], ["Ga", 0.0, 0.5, 0.1036], ["Ga", 0.1667, 0.8333, 0.1036], ["Ga", 0.0, 0.0, 0.1036], ["Ga", 0.1667, 0.3333, 0.1036], ["Ga", 0.3333, 0.6667, 0.1036], ["Ga", 0.3333, 0.1667, 0.1036], ["Ga", 0.5, 0.5, 0.1036], ["Ga", 0.6667, 0.8333, 0.1036], ["Ga", 0.5, 0.0, 0.1036], ["Ga", 0.6667, 0.3333, 0.1036], ["Ga", 0.8333, 0.6667, 0.1036], ["Ga", 0.8333, 0.1667, 0.1036], ["N", 0.1667, 0.6667, 0.1163], ["N", 0.3333, 1.0, 0.1163], ["N", 0.1667, 0.1667, 0.1163], ["N", 0.3333, 0.5, 0.1163], ["N", 0.5, 0.8333, 0.1163], ["N", 0.5, 0.3333, 0.1163], ["N", 0.6667, 0.6667, 0.1163], ["N", 0.8333, 1.0, 0.1163], ["N", 0.6667, 0.1667, 0.1163], ["N", 0.8333, 0.5, 0.1163], ["N", 0.0, 0.8333, 0.1163], ["N", 1.0, 0.3333, 0.1163], ["Ga", 0.1667, 0.6667, 0.1553], ["Ga", 0.3333, 1.0, 0.1553], ["Ga", 0.1667, 0.1667, 0.1553], ["Ga", 0.3333, 0.5, 0.1553], ["Ga", 0.5, 0.8333, 0.1553], ["Ga", 0.5, 0.3333, 0.1553], ["Ga", 0.6667, 0.6667, 0.1553], ["Ga", 0.8333, 1.0, 0.1553], ["Ga", 0.6667, 0.1667, 0.1553], ["Ga", 0.8333, 0.5, 0.1553], ["Ga", 0.0, 0.8333, 0.1553], ["Ga", 1.0, 0.3333, 0.1553], ["N", 0.0, 0.5, 0.1681], ["N", 0.1667, 0.8333, 0.1681], ["N", 0.0, 0.0, 0.1681], ["N", 0.1667, 0.3333, 0.1681], ["N", 0.3333, 0.6667, 0.1681], ["N", 0.3333, 0.1667, 0.1681], ["N", 0.5, 0.5, 0.1681], ["N", 0.6667, 0.8333, 0.1681], ["N", 0.5, 0.0, 0.1681], ["N", 0.6667, 0.3333, 0.1681], ["N", 0.8333, 0.6667, 0.1681], ["N", 0.8333, 0.1667, 0.1681], ["Ga", 0.0, 0.5, 0.2071], ["Ga", 0.1667, 0.8333, 0.2071], ["Ga", 0.0, 0.0, 0.2071], ["Ga", 0.1667, 0.3333, 0.2071], ["Ga", 0.3333, 0.6667, 0.2071], ["Ga", 0.3333, 0.1667, 0.2071], ["Ga", 0.5, 0.5, 0.2071], ["Ga", 0.6667, 0.8333, 0.2071], ["Ga", 0.5, 0.0, 0.2071], ["Ga", 0.6667, 0.3333, 0.2071], ["Ga", 0.8333, 0.6667, 0.2071], ["Ga", 0.8333, 0.1667, 0.2071], ["N", 0.1667, 0.6667, 0.2199], ["N", 0.3333, 1.0, 0.2199], ["N", 0.1667, 0.1667, 0.2199], ["N", 0.3333, 0.5, 0.2199], ["N", 0.5, 0.8333, 0.2199], ["N", 0.5, 0.3333, 0.2199], ["N", 0.6667, 0.6667, 0.2199], ["N", 0.8333, 1.0, 0.2199], ["N", 0.6667, 0.1667, 0.2199], ["N", 0.8333, 0.5, 0.2199], ["N", 0.0, 0.8333, 0.2199], ["N", 1.0, 0.3333, 0.2199], ["H", 0.3333, 1.0, 0.2402], ["H", 0.1667, 0.1667, 0.2402], ["H", 0.3333, 0.5, 0.2402], ["H", 0.5, 0.8333, 0.2402], ["H", 0.6667, 0.6667, 0.2402], ["H", 0.6667, 0.1667, 0.2402], ["H", 0.8333, 0.5, 0.2402], ["H", 0.0, 0.8333, 0.2402], ["H", 1.0, 0.3333, 0.2402], ["N", 0.2394, 0.9573, 0.7395], ["Si", 0.1341, 0.076, 0.6638], ["N", 0.0107, 0.2724, 0.6968], ["Si", 0.6306, 0.1326, 0.8231], ["O", 0.4559, 0.806, 0.914], ["O", 0.4304, 0.4377, 0.5933], ["N", 0.1522, 0.341, 0.5967], ["Ba", 0.655, 0.7724, 0.7304], ["Si", 0.934, 0.6387, 0.7253], ["Si", 0.4353, 0.8396, 0.8832], ["O", 0.0264, 0.7778, 0.7081], ["Si", 0.8742, 0.5429, 0.9525], ["O", 0.043, 0.2781, 0.8095], ["Si", 0.7302, 0.2631, 0.7683], ["O", 0.1779, 0.0227, 0.6897], ["Si", 0.9473, 0.5477, 0.8548], ["Si", 0.3528, 0.9071, 0.8064], ["Si", 0.3396, 0.0492, 0.9535], ["Si", 0.1182, 0.3119, 0.7218], ["N", 0.4485, 0.4661, 0.6852], ["O", 0.3029, 0.7328, 0.7448], ["Si", 0.3653, 0.3913, 0.6575], ["N", 0.042, 0.4732, 0.8421], ["O", 0.8064, 0.9571, 0.7616], ["Si", 0.4989, 0.8094, 0.8377], ["Si", 0.0303, 0.3332, 0.7798], ["Si", 0.3963, 0.385, 0.7133], ["O", 0.5732, 0.2171, 0.8416], ["O", 0.9788, 0.5038, 0.9673], ["O", 0.3569, 0.2092, 0.9633], ["Si", 0.1664, 0.5803, 0.7471], ["N", 0.7256, 0.8831, 0.595], ["O", 0.5797, 0.3927, 0.8808], ["O", 0.1876, 0.878, 0.5959], ["Si", 0.045, 0.2733, 0.8913], ["O", 0.6566, 0.5726, 0.9241], ["O", 0.4738, 0.4836, 0.966], ["O", 0.0359, 0.1686, 0.9161], ["O", 0.3254, 0.7141, 0.9622], ["O", 0.0672, 0.7031, 0.8447], ["O", 0.6529, 0.112, 0.6884], ["Si", 0.4532, 0.3091, 0.6072], ["Si", 0.6142, 0.7102, 0.8621], ["Ba", 0.3292, 0.17, 0.7724], ["O", 0.7996, 0.4211, 0.9295], ["O", 0.3929, 0.9594, 0.8833], ["Si", 0.9649, 0.2928, 0.8362], ["Si", 0.9968, 0.3209, 0.6092], ["N", 0.7284, 0.5147, 0.9727], ["Si", 0.3092, 0.4784, 0.606], ["N", 0.3352, 0.7221, 0.8579], ["O", 0.6904, 0.8904, 0.6818], ["O", 0.45, 0.332, 0.6383], ["O", 0.6841, 0.7477, 0.9642], ["O", 0.0141, 0.9906, 0.7316], ["Ba", 0.0368, 0.9301, 0.8334], ["O", 0.5178, 0.4447, 0.7361], ["O", 0.2024, 0.38, 0.8818], ["O", 0.9728, 0.3487, 0.9064], ["O", 0.0102, 0.9763, 0.5976], ["O", 0.0141, 0.0353, 0.9608], ["Si", 0.8044, 0.9402, 0.6568], ["Si", 0.7053, 0.0164, 0.608], ["Si", 0.3478, 0.3426, 0.9499], ["O", 0.1503, 0.4944, 0.7751], ["Si", 0.1201, 0.9425, 0.7182], ["O", 0.722, 0.1793, 0.7413], ["O", 0.4482, 0.8841, 0.6635], ["O", 0.8318, 0.6987, 0.5952], ["O", 0.5863, 0.3108, 0.595], ["O", 0.2164, 0.781, 0.9186], ["N", 0.9697, 0.0537, 0.6631], ["O", 0.786, 0.476, 0.845], ["O", 0.7954, 0.2004, 0.8315], ["O", 0.9085, 0.2018, 0.9621], ["Si", 0.2534, 0.9253, 0.9008], ["O", 0.4865, 0.9745, 0.7261], ["O", 0.3393, 0.6301, 0.5953], ["Si", 0.3473, 0.8994, 0.7451], ["O", 0.9812, 0.4514, 0.5983], ["O", 0.3052, 0.1572, 0.5965], ["N", 0.383, 0.3873, 0.9179], ["O", 0.2587, 0.7323, 0.81], ["O", 0.7678, 0.7556, 0.8711], ["Ba", 0.259, 0.7498, 0.6359], ["O", 0.3176, 0.0554, 0.9222], ["Si", 0.0387, 0.2356, 0.6667], ["O", 0.1714, 0.9981, 0.6393], ["Si", 0.6456, 0.5911, 0.956], ["N", 0.7835, 0.6197, 0.7378], ["O", 0.3435, 0.5018, 0.6377], ["O", 0.6806, 0.3748, 0.7624], ["Si", 0.6643, 0.3422, 0.8619], ["N", 0.2481, 0.2776, 0.7272], ["O", 0.8141, 0.8197, 0.6393], ["Si", 0.3302, 0.4919, 0.8997], ["O", 0.1896, 0.3127, 0.9599], ["O", 0.0646, 0.0473, 0.7845], ["O", 0.9418, 0.5521, 0.8871], ["O", 0.9962, 0.3069, 0.6414], ["O", 0.2006, 0.9318, 0.9676], ["N", 0.5678, 0.7121, 0.8306], ["Si", 0.8638, 0.4023, 0.9027], ["N", 0.2028, 0.2506, 0.6595], ["Si", 0.6565, 0.4243, 0.7328], ["Si", 0.1681, 0.0033, 0.6074], ["Si", 0.6092, 0.9773, 0.6691], ["O", 0.2626, 0.5589, 0.9192], ["O", 0.7435, 0.2916, 0.8827], ["O", 0.9779, 0.2059, 0.8623], ["Si", 0.5421, 0.4811, 0.9012], ["O", 0.8863, 0.3347, 0.7797], ["O", 0.6271, 0.175, 0.7925], ["O", 0.1825, 0.4817, 0.726], ["O", 0.0283, 0.5936, 0.7426], ["O", 0.5656, 0.0083, 0.5961], ["Si", 0.837, 0.8342, 0.6073], ["N", 0.491, 0.5832, 0.8844], ["O", 0.4801, 0.0555, 0.9639], ["O", 0.5846, 0.8726, 0.8694], ["O", 0.4012, 0.9431, 0.7757], ["N", 0.7184, 0.0175, 0.6413], ["O", 0.9349, 0.7005, 0.9448], ["Si", 0.3099, 0.7158, 0.9308], ["O", 0.1278, 0.9204, 0.885], ["O", 0.272, 0.9853, 0.8153], ["N", 0.5098, 0.9561, 0.8238], ["O", 0.0295, 0.2313, 0.7548], ["O", 0.5628, 0.2561, 0.7188], ["Ba", 0.9117, 0.8555, 0.9143], ["Si", 0.1883, 0.6544, 0.8384], ["Si", 0.0257, 0.1766, 0.9492], ["O", 0.8525, 0.1716, 0.5963], ["Si", 0.6043, 0.1336, 0.7177], ["Si", 0.9701, 0.0373, 0.7597], ["N", 0.7843, 0.5166, 0.7101]]}, "structure_after_r2scan": {"lattice_angstrom": [[9.567, 5.524, 0.0], [-9.567, 5.524, 0.0], [0.0, 0.0, 50.162]], "sites_fractional": [["Ga", 0.9945, 0.4921, 0.5619], ["Ga", 0.1677, 0.833, 0.5593], ["Ga", 0.9968, 0.9962, 0.5572], ["Ga", 0.1609, 0.3295, 0.5587], ["Ga", 0.3328, 0.6619, 0.5591], ["Ga", 0.3304, 0.1616, 0.5558], ["Ga", 0.4936, 0.495, 0.5559], ["Ga", 0.6682, 0.8331, 0.5592], ["Ga", 0.5083, 0.9993, 0.5607], ["Ga", 0.6573, 0.3296, 0.5606], ["Ga", 0.8315, 0.6649, 0.5593], ["Ga", 0.8344, 0.1673, 0.5568], ["N", 0.1628, 0.6624, 0.5491], ["N", 0.3389, 0.9977, 0.5474], ["N", 0.1634, 0.163, 0.5465], ["N", 0.328, 0.4953, 0.5453], ["N", 0.4991, 0.8296, 0.5472], ["N", 0.4949, 0.3296, 0.5452], ["N", 0.6629, 0.663, 0.5468], ["N", 0.8348, 0.0012, 0.5452], ["N", 0.6673, 0.1694, 0.547], ["N", 0.829, 0.4956, 0.5489], ["N", 0.0005, 0.8311, 0.5463], ["N", 0.9982, 0.3329, 0.5457], ["Ga", 0.1656, 0.6655, 0.5083], ["Ga", 0.3346, 0.9989, 0.5074], ["Ga", 0.1658, 0.1667, 0.5068], ["Ga", 0.3323, 0.4996, 0.5067], ["Ga", 0.4999, 0.833, 0.5077], ["Ga", 0.5003, 0.3332, 0.5064], ["Ga", 0.6667, 0.667, 0.5073], ["Ga", 0.8335, 0.0003, 0.5065], ["Ga", 0.6663, 0.1672, 0.5075], ["Ga", 0.833, 0.4991, 0.5084], ["Ga", 0.0001, 0.8327, 0.5071], ["Ga", 0.9999, 0.3339, 0.507], ["N", 0.0, 0.5, 0.4948], ["N", 0.1667, 0.8333, 0.4948], ["N", 0.0, 0.0, 0.4948], ["N", 0.1667, 0.3333, 0.4948], ["N", 0.3333, 0.6667, 0.4948], ["N", 0.3333, 0.1667, 0.4948], ["N", 0.5, 0.5, 0.4948], ["N", 0.6667, 0.8333, 0.4948], ["N", 0.5, 0.0, 0.4948], ["N", 0.6667, 0.3333, 0.4948], ["N", 0.8333, 0.6667, 0.4948], ["N", 0.8333, 0.1667, 0.4948], ["Ga", 0.0, 0.5, 0.4558], ["Ga", 0.1667, 0.8333, 0.4558], ["Ga", 0.0, 0.0, 0.4558], ["Ga", 0.1667, 0.3333, 0.4558], ["Ga", 0.3333, 0.6667, 0.4558], ["Ga", 0.3333, 0.1667, 0.4558], ["Ga", 0.5, 0.5, 0.4558], ["Ga", 0.6667, 0.8333, 0.4558], ["Ga", 0.5, 0.0, 0.4558], ["Ga", 0.6667, 0.3333, 0.4558], ["Ga", 0.8333, 0.6667, 0.4558], ["Ga", 0.8333, 0.1667, 0.4558], ["N", 0.1667, 0.6667, 0.443], ["N", 0.3333, 1.0, 0.443], ["N", 0.1667, 0.1667, 0.443], ["N", 0.3333, 0.5, 0.443], ["N", 0.5, 0.8333, 0.443], ["N", 0.5, 0.3333, 0.443], ["N", 0.6667, 0.6667, 0.443], ["N", 0.8333, 1.0, 0.443], ["N", 0.6667, 0.1667, 0.443], ["N", 0.8333, 0.5, 0.443], ["N", 0.0, 0.8333, 0.443], ["N", 1.0, 0.3333, 0.443], ["Ga", 0.1667, 0.6667, 0.404], ["Ga", 0.3333, 1.0, 0.404], ["Ga", 0.1667, 0.1667, 0.404], ["Ga", 0.3333, 0.5, 0.404], ["Ga", 0.5, 0.8333, 0.404], ["Ga", 0.5, 0.3333, 0.404], ["Ga", 0.6667, 0.6667, 0.404], ["Ga", 0.8333, 1.0, 0.404], ["Ga", 0.6667, 0.1667, 0.404], ["Ga", 0.8333, 0.5, 0.404], ["Ga", 0.0, 0.8333, 0.404], ["Ga", 1.0, 0.3333, 0.404], ["N", 0.0, 0.5, 0.3913], ["N", 0.1667, 0.8333, 0.3913], ["N", 0.0, 0.0, 0.3913], ["N", 0.1667, 0.3333, 0.3913], ["N", 0.3333, 0.6667, 0.3913], ["N", 0.3333, 0.1667, 0.3913], ["N", 0.5, 0.5, 0.3913], ["N", 0.6667, 0.8333, 0.3913], ["N", 0.5, 0.0, 0.3913], ["N", 0.6667, 0.3333, 0.3913], ["N", 0.8333, 0.6667, 0.3913], ["N", 0.8333, 0.1667, 0.3913], ["Ga", 0.0, 0.5, 0.3522], ["Ga", 0.1667, 0.8333, 0.3522], ["Ga", 0.0, 0.0, 0.3522], ["Ga", 0.1667, 0.3333, 0.3522], ["Ga", 0.3333, 0.6667, 0.3522], ["Ga", 0.3333, 0.1667, 0.3522], ["Ga", 0.5, 0.5, 0.3522], ["Ga", 0.6667, 0.8333, 0.3522], ["Ga", 0.5, 0.0, 0.3522], ["Ga", 0.6667, 0.3333, 0.3522], ["Ga", 0.8333, 0.6667, 0.3522], ["Ga", 0.8333, 0.1667, 0.3522], ["N", 0.1667, 0.6667, 0.3395], ["N", 0.3333, 1.0, 0.3395], ["N", 0.1667, 0.1667, 0.3395], ["N", 0.3333, 0.5, 0.3395], ["N", 0.5, 0.8333, 0.3395], ["N", 0.5, 0.3333, 0.3395], ["N", 0.6667, 0.6667, 0.3395], ["N", 0.8333, 1.0, 0.3395], ["N", 0.6667, 0.1667, 0.3395], ["N", 0.8333, 0.5, 0.3395], ["N", 0.0, 0.8333, 0.3395], ["N", 1.0, 0.3333, 0.3395], ["H", 0.3333, 1.0, 0.3191], ["H", 0.1667, 0.1667, 0.3191], ["H", 0.3333, 0.5, 0.3191], ["H", 0.5, 0.8333, 0.3191], ["H", 0.6667, 0.6667, 0.3191], ["H", 0.6667, 0.1667, 0.3191], ["H", 0.8333, 0.5, 0.3191], ["H", 0.0, 0.8333, 0.3191], ["H", 1.0, 0.3333, 0.3191], ["Ga", 0.0046, 0.5059, 0.0021], ["Ga", 0.1689, 0.8404, 0.0004], ["Ga", 0.9993, 0.9966, 0.9973], ["Ga", 0.1668, 0.3341, 0.0022], ["Ga", 0.3335, 0.6773, 0.9974], ["Ga", 0.3353, 0.1682, 0.0041], ["Ga", 0.4943, 0.4989, 0.0054], ["Ga", 0.6684, 0.8235, 0.9978], ["Ga", 0.5032, 0.0097, 0.9981], ["Ga", 0.676, 0.3547, 0.0001], ["Ga", 0.827, 0.654, 0.0026], ["Ga", 0.8412, 0.1716, 0.9971], ["N", 0.172, 0.6755, 0.0127], ["N", 0.3387, 0.0045, 0.0146], ["N", 0.165, 0.1655, 0.0124], ["N", 0.3291, 0.5061, 0.012], ["N", 0.5066, 0.8394, 0.0096], ["N", 0.5013, 0.335, 0.014], ["N", 0.6638, 0.6632, 0.0148], ["N", 0.8316, 0.9977, 0.0101], ["N", 0.6748, 0.1782, 0.0091], ["N", 0.8414, 0.5004, 0.0168], ["N", 0.994, 0.8301, 0.0114], ["N", 0.0032, 0.3357, 0.0126], ["Ga", 0.1677, 0.6683, 0.0517], ["Ga", 0.3344, 0.9996, 0.0527], ["Ga", 0.1652, 0.1655, 0.0522], ["Ga", 0.3317, 0.5017, 0.0523], ["Ga", 0.5014, 0.8345, 0.0504], ["Ga", 0.5012, 0.333, 0.0531], ["Ga", 0.6675, 0.6679, 0.0531], ["Ga", 0.8327, 0.9995, 0.0505], ["Ga", 0.6682, 0.1682, 0.0504], ["Ga", 0.8342, 0.4998, 0.0539], ["Ga", 0.9994, 0.8333, 0.0514], ["Ga", 0.9991, 0.3333, 0.052], ["N", 0.0, 0.5, 0.0645], ["N", 0.1667, 0.8333, 0.0645], ["N", 0.0, 0.0, 0.0645], ["N", 0.1667, 0.3333, 0.0645], ["N", 0.3333, 0.6667, 0.0645], ["N", 0.3333, 0.1667, 0.0645], ["N", 0.5, 0.5, 0.0645], ["N", 0.6667, 0.8333, 0.0645], ["N", 0.5, 0.0, 0.0645], ["N", 0.6667, 0.3333, 0.0645], ["N", 0.8333, 0.6667, 0.0645], ["N", 0.8333, 0.1667, 0.0645], ["Ga", 0.0, 0.5, 0.1036], ["Ga", 0.1667, 0.8333, 0.1036], ["Ga", 0.0, 0.0, 0.1036], ["Ga", 0.1667, 0.3333, 0.1036], ["Ga", 0.3333, 0.6667, 0.1036], ["Ga", 0.3333, 0.1667, 0.1036], ["Ga", 0.5, 0.5, 0.1036], ["Ga", 0.6667, 0.8333, 0.1036], ["Ga", 0.5, 0.0, 0.1036], ["Ga", 0.6667, 0.3333, 0.1036], ["Ga", 0.8333, 0.6667, 0.1036], ["Ga", 0.8333, 0.1667, 0.1036], ["N", 0.1667, 0.6667, 0.1163], ["N", 0.3333, 1.0, 0.1163], ["N", 0.1667, 0.1667, 0.1163], ["N", 0.3333, 0.5, 0.1163], ["N", 0.5, 0.8333, 0.1163], ["N", 0.5, 0.3333, 0.1163], ["N", 0.6667, 0.6667, 0.1163], ["N", 0.8333, 1.0, 0.1163], ["N", 0.6667, 0.1667, 0.1163], ["N", 0.8333, 0.5, 0.1163], ["N", 0.0, 0.8333, 0.1163], ["N", 1.0, 0.3333, 0.1163], ["Ga", 0.1667, 0.6667, 0.1553], ["Ga", 0.3333, 1.0, 0.1553], ["Ga", 0.1667, 0.1667, 0.1553], ["Ga", 0.3333, 0.5, 0.1553], ["Ga", 0.5, 0.8333, 0.1553], ["Ga", 0.5, 0.3333, 0.1553], ["Ga", 0.6667, 0.6667, 0.1553], ["Ga", 0.8333, 1.0, 0.1553], ["Ga", 0.6667, 0.1667, 0.1553], ["Ga", 0.8333, 0.5, 0.1553], ["Ga", 0.0, 0.8333, 0.1553], ["Ga", 1.0, 0.3333, 0.1553], ["N", 0.0, 0.5, 0.1681], ["N", 0.1667, 0.8333, 0.1681], ["N", 0.0, 0.0, 0.1681], ["N", 0.1667, 0.3333, 0.1681], ["N", 0.3333, 0.6667, 0.1681], ["N", 0.3333, 0.1667, 0.1681], ["N", 0.5, 0.5, 0.1681], ["N", 0.6667, 0.8333, 0.1681], ["N", 0.5, 0.0, 0.1681], ["N", 0.6667, 0.3333, 0.1681], ["N", 0.8333, 0.6667, 0.1681], ["N", 0.8333, 0.1667, 0.1681], ["Ga", 0.0, 0.5, 0.2071], ["Ga", 0.1667, 0.8333, 0.2071], ["Ga", 0.0, 0.0, 0.2071], ["Ga", 0.1667, 0.3333, 0.2071], ["Ga", 0.3333, 0.6667, 0.2071], ["Ga", 0.3333, 0.1667, 0.2071], ["Ga", 0.5, 0.5, 0.2071], ["Ga", 0.6667, 0.8333, 0.2071], ["Ga", 0.5, 0.0, 0.2071], ["Ga", 0.6667, 0.3333, 0.2071], ["Ga", 0.8333, 0.6667, 0.2071], ["Ga", 0.8333, 0.1667, 0.2071], ["N", 0.1667, 0.6667, 0.2199], ["N", 0.3333, 1.0, 0.2199], ["N", 0.1667, 0.1667, 0.2199], ["N", 0.3333, 0.5, 0.2199], ["N", 0.5, 0.8333, 0.2199], ["N", 0.5, 0.3333, 0.2199], ["N", 0.6667, 0.6667, 0.2199], ["N", 0.8333, 1.0, 0.2199], ["N", 0.6667, 0.1667, 0.2199], ["N", 0.8333, 0.5, 0.2199], ["N", 0.0, 0.8333, 0.2199], ["N", 1.0, 0.3333, 0.2199], ["H", 0.3333, 1.0, 0.2402], ["H", 0.1667, 0.1667, 0.2402], ["H", 0.3333, 0.5, 0.2402], ["H", 0.5, 0.8333, 0.2402], ["H", 0.6667, 0.6667, 0.2402], ["H", 0.6667, 0.1667, 0.2402], ["H", 0.8333, 0.5, 0.2402], ["H", 0.0, 0.8333, 0.2402], ["H", 1.0, 0.3333, 0.2402], ["N", 0.2251, 0.9478, 0.7409], ["Si", 0.1304, 0.0703, 0.6645], ["N", 0.9987, 0.2607, 0.6971], ["Si", 0.6234, 0.1212, 0.8225], ["O", 0.4498, 0.8017, 0.913], ["O", 0.428, 0.4341, 0.5938], ["N", 0.1503, 0.3383, 0.5968], ["Ba", 0.6561, 0.7749, 0.7325], ["Si", 0.9191, 0.6252, 0.7237], ["Si", 0.4264, 0.8379, 0.8826], ["O", 0.0178, 0.769, 0.7082], ["Si", 0.8746, 0.5478, 0.9513], ["O", 0.0374, 0.2716, 0.8089], ["Si", 0.7163, 0.2498, 0.7678], ["O", 0.1685, 0.0131, 0.6905], ["Si", 0.9414, 0.5386, 0.8542], ["Si", 0.3533, 0.8949, 0.8041], ["Si", 0.3324, 0.0391, 0.9534], ["Si", 0.1096, 0.2985, 0.7215], ["N", 0.4431, 0.4643, 0.6859], ["O", 0.2818, 0.7204, 0.7415], ["Si", 0.3607, 0.3867, 0.6583], ["N", 0.0371, 0.4652, 0.8416], ["O", 0.8058, 0.9563, 0.7648], ["Si", 0.5007, 0.8088, 0.8393], ["Si", 0.0199, 0.3231, 0.7792], ["Si", 0.388, 0.3781, 0.7135], ["O", 0.5659, 0.1988, 0.843], ["O", 0.9871, 0.5223, 0.9668], ["O", 0.3535, 0.2012, 0.9631], ["Si", 0.1518, 0.5657, 0.7452], ["N", 0.7266, 0.8806, 0.5951], ["O", 0.5746, 0.3754, 0.8813], ["O", 0.187, 0.8739, 0.5965], ["Si", 0.0386, 0.2647, 0.8909], ["O", 0.6479, 0.5635, 0.9234], ["O", 0.4708, 0.4748, 0.9655], ["O", 0.0275, 0.1592, 0.9156], ["O", 0.3246, 0.7017, 0.9614], ["O", 0.061, 0.6941, 0.8439], ["O", 0.6458, 0.1041, 0.6879], ["Si", 0.4517, 0.3065, 0.608], ["Si", 0.6044, 0.6687, 0.8587], ["Ba", 0.3339, 0.1712, 0.7714], ["O", 0.8012, 0.4174, 0.9299], ["O", 0.3694, 0.9464, 0.8827], ["Si", 0.9584, 0.2848, 0.8356], ["Si", 0.9952, 0.3168, 0.6096], ["N", 0.7301, 0.517, 0.9721], ["Si", 0.3068, 0.4744, 0.6066], ["N", 0.3318, 0.7158, 0.8573], ["O", 0.6865, 0.8836, 0.6822], ["O", 0.4463, 0.3287, 0.639], ["O", 0.6748, 0.7419, 0.9632], ["O", 0.9982, 0.9776, 0.7319], ["Ba", 0.05, 0.9285, 0.8321], ["O", 0.5072, 0.4329, 0.7367], ["O", 0.1967, 0.3655, 0.8809], ["O", 0.9764, 0.3484, 0.9062], ["O", 0.0102, 0.9721, 0.5983], ["O", 0.0084, 0.0288, 0.9604], ["Si", 0.8005, 0.933, 0.6573], ["Si", 0.7045, 0.0122, 0.6083], ["Si", 0.3439, 0.3339, 0.9495], ["O", 0.1346, 0.4856, 0.774], ["Si", 0.1082, 0.9328, 0.719], ["O", 0.6994, 0.1579, 0.7415], ["O", 0.4443, 0.8734, 0.6627], ["O", 0.8321, 0.696, 0.5953], ["O", 0.5843, 0.3097, 0.5953], ["O", 0.2067, 0.7667, 0.9188], ["N", 0.9666, 0.048, 0.6626], ["O", 0.7787, 0.4585, 0.8447], ["O", 0.7896, 0.1919, 0.8302], ["O", 0.9071, 0.1997, 0.9617], ["Si", 0.2344, 0.9094, 0.9017], ["O", 0.465, 0.9645, 0.723], ["O", 0.3381, 0.6262, 0.5957], ["Si", 0.3332, 0.8876, 0.7436], ["O", 0.9793, 0.4469, 0.5984], ["O", 0.3042, 0.1536, 0.5971], ["N", 0.3769, 0.375, 0.9174], ["O", 0.252, 0.722, 0.8091], ["O", 0.7562, 0.7131, 0.8681], ["Ba", 0.2452, 0.7281, 0.6381], ["O", 0.3043, 0.0426, 0.9224], ["Si", 0.0333, 0.2291, 0.6672], ["O", 0.172, 0.9951, 0.6401], ["Si", 0.6419, 0.5868, 0.9553], ["N", 0.7713, 0.6113, 0.7365], ["O", 0.3381, 0.4964, 0.6382], ["O", 0.6778, 0.3682, 0.7609], ["Si", 0.6608, 0.3258, 0.8625], ["N", 0.2388, 0.2622, 0.726], ["O", 0.8098, 0.8121, 0.6397], ["Si", 0.3245, 0.4781, 0.8986], ["O", 0.1864, 0.3056, 0.959], ["O", 0.0708, 0.0475, 0.7841], ["O", 0.9361, 0.5442, 0.8864], ["O", 0.9935, 0.3018, 0.6416], ["O", 0.1945, 0.922, 0.9677], ["N", 0.5602, 0.7049, 0.8301], ["Si", 0.8634, 0.3975, 0.9028], ["N", 0.1986, 0.2451, 0.6603], ["Si", 0.6497, 0.4194, 0.7319], ["Si", 0.1678, 0.9989, 0.6084], ["Si", 0.6042, 0.9687, 0.6691], ["O", 0.2627, 0.5515, 0.9176], ["O", 0.7435, 0.2811, 0.8835], ["O", 0.9684, 0.1973, 0.862], ["Si", 0.5357, 0.465, 0.9009], ["O", 0.872, 0.3152, 0.779], ["O", 0.6128, 0.1716, 0.7927], ["O", 0.1807, 0.4696, 0.7257], ["O", 0.0082, 0.567, 0.7393], ["O", 0.5682, 0.0076, 0.5957], ["Si", 0.8354, 0.8297, 0.6079], ["N", 0.483, 0.5613, 0.8823], ["O", 0.4735, 0.0448, 0.9631], ["O", 0.5777, 0.8897, 0.8684], ["O", 0.4017, 0.9239, 0.7733], ["N", 0.7151, 0.0102, 0.6416], ["O", 0.9236, 0.6999, 0.9413], ["Si", 0.3059, 0.7062, 0.9301], ["O", 0.1068, 0.9037, 0.8863], ["O", 0.2772, 0.9789, 0.8125], ["N", 0.5092, 0.9441, 0.8213], ["O", 0.0242, 0.2229, 0.7544], ["O", 0.5545, 0.2496, 0.7177], ["Ba", 0.8855, 0.8484, 0.9119], ["Si", 0.1845, 0.6474, 0.8377], ["Si", 0.022, 0.1706, 0.9488], ["O", 0.8524, 0.1682, 0.5965], ["Si", 0.5898, 0.1233, 0.7167], ["Si", 0.9683, 0.0334, 0.7605], ["N", 0.7696, 0.5109, 0.7075]]}, "definitions": "The barrier for holes is the channel's valence edge less the insulator's, and that for electrons is the insulator's conduction edge less the channel's. By our own rule, the glass's valence edge passes over one filled level for every 20 anions, which in oxides usually puts it 0.2 to 0.7 eV under the highest, and with nitrogen can put it further. Its conduction edge passes over up to as many empty levels that are spread over fewer than ten atoms.", "run_times": ["r²SCAN and HSE06 on the channel's crystal (4 atoms): 11 s on 16 vCPUs (Intel Xeon).", "melt, quench and vibrations of the glass with PET-MAD, 6 runs (112 atoms): 2,120 to 2,787 s each on 4 vCPUs (AMD EPYC).", "r²SCAN relaxation of the glass in the DFT code, 6 runs (112 atoms): 194 to 450 s each on 16 vCPUs (Intel Xeon).", "levels of the glass in the DFT code, once with HSE06 and twice with dielectric-dependent PBE0, 6 runs (112 atoms): 291 to 710 s each on 16 vCPUs (Intel Xeon).", "melt and quench of the insulator on the channel with PET-MAD, 10 runs (304 atoms): 687 to 2,940 s each on 16 vCPUs (AMD EPYC, Intel Xeon).", "r²SCAN relaxation of the stack in the DFT code, 10 runs (394 atoms): 501 to 1,030 s each on 16 vCPUs (Intel Xeon)."]}